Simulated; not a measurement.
{"formula": "CeMn2SnO6", "space_group": "R3", "property": "orbital make-up of the electronic states", "method": {"name": "r²SCAN+U (U = 1 eV on Ce and 1.7 eV on Mn), with Löwdin's projections of the states", "program": "dft", "known_error": "We haven't tested it with a U on an f shell, and without a U another choice of orbitals often changes a share by 10 to 60% of itself, and typically moves a centre by 0.1 eV, or by 0.3 for an early metal's d and 0.7 for a metal's p."}, "notes": ["The DFT code projects the states on free atoms' orbitals, made orthogonal by Löwdin's method, and our own script averages over energy, so counts and shares are approximate.", "A shell's centre is the mean energy of the middle 80% of its filled states, over all its element's atoms, and its marks are the means around their 10% and 90% points. Its count includes its share of the bonds, so a formally empty shell has one too.", "What a shell has below the lowest energy that is counted, as in the 2s bands of N, O and F, is left out, so its count can be short.", "Energies are from the valence-band top, and states are counted down to −12 eV, or −17 for Sn 5s. A shell may have gaps between its marks, so its centre is a mean and needn't be a level. Weight in a distant band can pull a mark far out, and the centre too.", "The U lowers the filled states of the shell that it acts on and raises the empty ones, so these figures depend on its size.", "The shares of the highest filled and the lowest empty state are means over any states that are degenerate with them. Those within 0.3 eV can differ, since a flatter band nearby can outweigh that state.", "The rest of the states lies in shells that aren't named, such as most elements' outer s, or in no orbital, as between the atoms. Most metals' empty p shells aren't projected on, so their neighbours' counts and shares take in part of that weight.", "The d shell of Ce is wide enough to take in part of the neighbours' states, so its weight in the filled states can be too high.", "These states are calculated without spin–orbit coupling, which would split Ce 4f and Sn 5p.", "The remaining notes are on the crystal's structure and ground state.", "In our tests on oxides of divalent Mn or Ni, the gap in r²SCAN with a U was mostly too narrow, by up to 1.8 eV.", "r²SCAN+U can choose the wrong magnetic order, or give one to a crystal that really has none."], "values": {"filled_shells": {"Ce 5d": {"electrons_per_atom": 1.5, "centre_eV": -4.13, "lower_mark_eV": -5.7, "upper_mark_eV": -2.2}, "Ce 4f": {"electrons_per_atom": 0.9, "centre_eV": -2.22, "lower_mark_eV": -4.3, "upper_mark_eV": -0.5}, "Mn 3d": {"electrons_per_atom": 5.2, "centre_eV": -2.4, "lower_mark_eV": -4.6, "upper_mark_eV": -0.3}, "Sn 5s": {"electrons_per_atom": 0.7, "centre_eV": -7.19, "lower_mark_eV": -9.6, "upper_mark_eV": -5.7}, "Sn 5p": {"electrons_per_atom": 0.9, "centre_eV": -4.85, "lower_mark_eV": -5.5, "upper_mark_eV": -2.8}, "O 2p": {"electrons_per_atom": 5.0, "centre_eV": -3.27, "lower_mark_eV": -5.4, "upper_mark_eV": -1.3}}, "shares_within_0.3_eV_of_the_valence_band_top_percent": {"Mn 3d": 49, "O 2p": 41, "Ce 4f": 4, "Ce 5d": 2, "the rest": 3}, "shares_within_0.3_eV_of_the_conduction_band_bottom_percent": {"Ce 4f": 96, "O 2p": 2, "Mn 3d": 1}, "shares_of_the_highest_filled_state_percent": {"Mn 3d": 47, "O 2p": 46, "Ce 4f": 3, "Ce 5d": 1, "the rest": 3}, "shares_of_the_lowest_empty_state_percent": {"Ce 4f": 99}}, "structure": {"cell": {"a": 5.501, "c": 14.687}, "sites": [["Ce", "3a", 0, 0, 0], ["Mn", "3a", 0, 0, 0.2157], ["Mn", "3a", 0, 0, 0.7224], ["Sn", "3a", 0, 0, 0.5074], ["O", "9b", 0.0103, 0.3643, 0.7742], ["O", "9b", 0.0473, 0.6725, 0.2684]], "relaxed_in": "r²SCAN+U (U = 1 eV on Ce and 1.7 eV on Mn)", "starting_structure": "a calculated one from the Alexandria database"}, "ground_state": {"method": "r²SCAN+U", "program": "dft", "energy_above_hull_meV_per_atom": 78, "magnetic_order": "ferrimagnetic"}, "notes_on_the_results": {"notes": ["The remaining notes are on the crystal's structure and ground state.", "Its opposed Mn moments are equal, as in an antiferromagnet, and it counts as ferrimagnetic only because no symmetry relates their sites."]}, "run_times": {"this_property": ["r²SCAN+U single point with density of states (10 atoms, 6×6×6 k-mesh, 12×12×12 k-mesh for the density of states, spin-polarised): 81 s on 16 vCPUs (Intel Xeon)."]}}